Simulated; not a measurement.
{"formula": "DyNbO4", "space_group": "I4_1/a", "property": "orbital make-up of the electronic states", "method": {"name": "r²SCAN, with Löwdin's projections of the states", "program": "our DFT code", "known_error": "In our tests on 61 crystals, our DFT code and VASP agreed within 0.05 eV on a centre and 1 point on a share nine times in ten, but another choice of orbitals often changes a share by 10 to 60% of itself, and typically moves a centre by 0.1 eV, or by 0.3 for an early metal's d and 0.7 for a metal's p."}, "notes": ["Our DFT code projects the states on free atoms' orbitals, made orthogonal by Löwdin's method, and our own script averages over energy, so counts and shares are approximate.", "A shell's centre is the mean energy of the middle 80% of its filled states, over all its element's atoms, and its marks are the means around their 10% and 90% points. Its count includes its share of the bonds, so a formally empty shell has one too.", "What a shell has below the lowest energy that is counted, as in the 2s bands of N, O and F, is left out, so its count can be short.", "Energies are from the valence-band top, and states are counted down to −12 eV. A shell may have gaps between its marks, so its centre is a mean and needn't be a level. Weight in a distant band can pull a mark far out, and the centre too.", "The shares of the highest filled and the lowest empty state are means over any states that are degenerate with them. Those within 0.3 eV can differ, since a flatter band nearby can outweigh that state.", "The rest of the states lies in shells that aren't named, such as most elements' outer s, or in no orbital, as between the atoms. Most metals' empty p shells aren't projected on, so their neighbours' counts and shares take in part of that weight.", "The d shell of Dy is wide enough to take in part of the neighbours' states, so its weight in the filled states can be too high.", "The remaining notes are on the crystal's structure and ground state.", "Dy is calculated as trivalent, with its 4f electrons held in the core, so their moment and levels are left out. Its PAW file is pslibrary's, regenerated with an added f projector that was set by agreement with VASP.", "The gap in r²SCAN is usually too narrow, but the 4f levels that are left out, above all Pr's and Tb's, can really lie inside a wide gap, and make the real one narrower still."], "structure": {"origin_choice": 2, "cell": {"a": 5.191, "c": 10.965}, "sites": [["Dy", "4a", 0, 0.25, 0.125], ["Nb", "4b", 0, 0.25, 0.625], ["O", "16f", 0.1778, 0.0003, 0.2852]], "relaxed_in": "r²SCAN", "starting_structure": "a calculated one from the Materials Project"}, "values": {"filled_shells": {"Dy 5d": {"electrons_per_atom": 1.1, "centre_eV": -2.9, "lower_mark_eV": -4.2, "upper_mark_eV": -1.1}, "Nb 4d": {"electrons_per_atom": 2.6, "centre_eV": -3.36, "lower_mark_eV": -4.3, "upper_mark_eV": -1.8}, "O 2p": {"electrons_per_atom": 4.8, "centre_eV": -2.1, "lower_mark_eV": -4.0, "upper_mark_eV": -0.4}}, "shares_within_0.3_eV_of_the_valence_band_top_percent": {"O 2p": 96, "Dy 5d": 1, "Nb 4d": 1, "the rest": 2}, "shares_within_0.3_eV_of_the_conduction_band_bottom_percent": {"Nb 4d": 70, "O 2p": 17, "Dy 5d": 8, "the rest": 4}, "shares_of_the_highest_filled_state_percent": {"O 2p": 98, "the rest": 1}, "shares_of_the_lowest_empty_state_percent": {"Nb 4d": 72, "O 2p": 14, "Dy 5d": 11, "the rest": 3}}, "ground_state": {"method": "r²SCAN", "program": "our DFT code", "energy_above_hull_meV_per_atom": 0, "magnetic_order_without_4f_moments": "none"}, "run_times": {"this_property": ["Our DFT code, r²SCAN single point with density of states (12 atoms, 6×6×6 k-mesh, 12×12×12 k-mesh for the density of states): 16 s on 16 vCPUs (AMD EPYC)."]}}